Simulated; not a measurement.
{"formula": "Ta3AlN", "space_group": "Cmcm", "property": "optical response and colour of a metal", "method": {"name": "r²SCAN", "program": "dft", "known_error": "In our tests on 21 metals, its reflectance near 633 nm missed the measured one by 4 percentage points in the median, but by 19 to 28 in copper, TiN and AuAl₂, and in an earlier test by 38 in VN."}, "notes": ["The spectrum is that of independent particles, without local fields or spin–orbit coupling. The free electrons' damping isn't calculated, but taken as 0.1 eV. The transitions between bands are smeared by 0.1 eV, and their lifetimes, which would smooth peaks and dips, are left out.", "A reflectance is a flat surface's at normal incidence, and the colour is that of its mirror reflection in daylight. They and ε are means over polarisations. The film is free-standing and has that mean ε, and the sunlight is AM1.5G. The sphere is far smaller than the wavelength, and a value for a range is a mean over photon energy.", "The lowest plasmon is taken as the first energy at which ε₁ rises through zero with an ε₂ under 2, or under 5 if that zero is sharp. The strongest peak of energy loss can lie far higher. Over 8 eV ε₁ often grazes zero, so the plasmon can be many eV wide, and another zero could have counted. Its energy hasn't been tested against measurement."], "structure": {"cell": {"a": 3.185, "b": 10.758, "c": 8.42}, "sites": [["Ta", "4c", 0, 0.042, 0.25], ["Ta", "8f", 0, 0.3652, 0.0438], ["Al", "4c", 0, 0.744, 0.25], ["N", "4a", 0, 0, 0]], "relaxed_in": "r²SCAN", "starting_structure": "a calculated one from the Alexandria database"}, "values": {"unscreened_plasma_energy_of_free_electrons_eV": 4.33, "least_unscreened_plasma_energy_over_polarisations_eV": 3.38, "polarisation_of_plasmon_and_onset": "along c", "lowest_plasmon_eV": 21.2, "interband_onset_eV": null, "reflectance_percent": {"450 nm": 51, "550 nm": 54, "633 nm": 56, "650 nm": 56}, "permittivity_at_633_nm": {"ε1": 1.9, "ε2": 25}, "interband_ε2": {"0.5 eV": 46, "0.75 eV": 37, "1 eV": 26, "1.25 eV": 27, "1.5 eV": 27, "2 eV": 24, "3 eV": 16, "5 eV": 8.9}, "colour_CIELAB": {"L*": 78, "a*": 0, "b*": 3, "C*": 3}, "sunlight_absorbed_by_an_opaque_piece_percent": 43, "daylight_through_a_10_nm_film_percent": 20, "width_of_hyperbolic_range_eV": 0.0, "absorption_of_a_small_sphere_in_water_um2_per_um3": {"400 to 700 nm": 13, "700 to 1350 nm": 5.0}, "mean_interband_ε2_from_800_to_2500_nm": 32}, "ground_state": {"method": "r²SCAN", "program": "dft", "energy_above_hull_meV_per_atom": 74, "magnetic_order": "none"}, "notes_on_the_results": {"notes": ["The free electrons' plasma energy is 4.33 eV (3.4 along a, 3.9 along b and 5.4 along c). The plasmon is given for light polarised along c, where the crystal conducts best. That polarisation's ε₁ first rises through zero at 1.25 eV, but with an ε₂ of 21 that is too damped to count as a plasmon. The lowest zero that is sharp, or has little loss, is the plasmon at 21.20 eV.", "For light polarised along c, the ε₂ of the transitions between bands is already over 1 at 0.3 eV, the lowest energy that is looked at, so no onset is given. A clear window, in which it stays under 1 just above the plasmon, is looked for only where the plasmon lies under 5 eV.", "At 633 nm, depending on the polarisation, it reflects 54% along a, 59% along b and 54% along c, a contrast of 5 points.", "The absorption of a small sphere of it in water has no strong, clear peak between 0.5 and 5 eV, but rises to 54 μm² per μm³ by 5 eV. The sphere's plasmon needs ε₁ near −3.5 and a small ε₂.", "From 2.07 eV to 4.44 eV, ε₁ is negative for one polarisation and positive for another, and that is the widest of several such stretches. But to count as hyperbolic it has to be larger in size than ε₂ in both, and no such range is 0.05 eV wide. Within that stretch it comes nearest at 2.82 eV, where ε is 2.5 + 16i along a, 0.06 + 18i along b and −2.5 + 16i along c."]}, "run_times": {"this_property": ["r²SCAN single point with independent-particle optics (10 atoms, 432 k-points, 75 empty bands): 43 min on 4 vCPUs (AMD EPYC)."]}}